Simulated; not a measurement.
{"formula": "Zr4FeRu3", "space_group": "P4/mmm", "property": "magnetic ordering temperature, exchange couplings and magnons", "method": {"name": "r²SCAN linear response, with a classical Monte Carlo", "program": "The DFT code and UppASD 6.0.2"}, "notes": ["The spins are turned slightly, with all the electrons free to relax, and the energy is mapped on E = −Σ J e·e over pairs of unit vectors, so a positive J favours parallel spins.", "The Curie–Weiss temperature is much rougher than an ordering temperature, and can have the wrong sign where couplings compete.", "A coupling's neighbours are the number of such pairs that an atom of its first site has, on average.", "An element's sites are numbered as they come in the structure.", "The remaining notes are on the crystal's structure and ground state.", "r²SCAN puts the magnetic metals Cr, Fe and Co too low in energy beside many of their compounds, so one that has been made can seem unstable, most of all where that element is among its competing phases.", "r²SCAN can give a metal moments that are too large, or that the real one lacks, and can choose the wrong order."], "caution": "Some of these results are doubtful; see the notes after them.", "structure": {"cell": {"a": 3.245, "c": 12.959}, "sites": [["Zr", "2g", 0, 0, 0.1205], ["Zr", "2g", 0, 0, 0.3733], ["Fe", "1c", 0.5, 0.5, 0], ["Ru", "1d", 0.5, 0.5, 0.5], ["Ru", "2h", 0.5, 0.5, 0.2488]], "relaxed_in": "r²SCAN", "starting_structure": "a calculated one from the Alexandria database"}, "values": {"neel_temperature_K": 427, "mean_field_temperature_K": 646, "curie_weiss_temperature_K": 628, "model_keeps_the_order": true, "magnon_bandwidth_meV": 362, "fastest_magnon_speed_km_per_s": 15, "mean_spins_by_hirshfeld_partitioning_μB": {"Fe": 1.33}, "chief_couplings": [{"pair": "Fe–Fe", "distance_Å": 3.25, "neighbours": 4, "spins": "parallel", "J_meV": 28.3}, {"pair": "Fe–Fe", "distance_Å": 4.59, "neighbours": 4, "spins": "parallel", "J_meV": 0.39}, {"pair": "Fe–Fe", "distance_Å": 6.49, "neighbours": 4, "spins": "parallel", "J_meV": 11.9}, {"pair": "Fe–Fe", "distance_Å": 9.74, "neighbours": 4, "spins": "parallel", "J_meV": 1.7}, {"pair": "Fe–Fe", "distance_Å": 12.96, "neighbours": 2, "spins": "opposed", "J_meV": -1.9}]}, "ground_state": {"method": "r²SCAN", "program": "dft", "energy_above_hull_meV_per_atom": 28, "magnetic_order": "antiferromagnetic", "kind_of_order_is_decided_in_this_method": false}, "notes_on_the_results": {"notes": ["In this calculation it is a metal. The moment on Zr1 (0.36 μB) counts as induced, and not as a spin. Induced moments are by Hirshfeld's partitioning. The spins of Fe are given the atoms' own moments, by Hirshfeld's partitioning, since the DFT code's figure for the moment that turns with each is much smaller, or of the other sign. The magnons depend on that choice, and are rough.", "All of one atom's couplings add up to: Fe +167 meV. In such a sum each counts as positive where it favours this order. The model fades them out between 12 and 24 Å, and each sum is of the faded ones, though the chief couplings are given whole. In the model, parallel spins lie 2.3 meV per spin above this order, with the structure held.", "In the model this order is stable against every small turn, so no spiral, canting or other order lies lower.", "In one direction its order has next to no stiffness, since its layers or chains are hardly coupled or since couplings cancel, and a lone layer or chain of such spins never quite orders. So the Monte Carlo's figure is only an estimate: the temperature at which the order spreads across the finite sample that was simulated, or across one of its layers. Whether and where the real crystal orders would depend on its anisotropy and on quantum fluctuations, which are left out.", "The magnons are from linear spin-wave theory without anisotropy. The long waves' speed in the slowest direction couldn't be settled. The higher magnons would be broadened by the electrons' spin flips.", "The response is on a k-mesh of 324 points, with a smearing of 0.1 eV.", "A metal's distant couplings converge slowly. In our test on 142 metals of up to 16 atoms, by the force theorem, a k-mesh 1.5 times as fine, with the couplings faded out by 36 Å, changed the mean-field temperature by a median 1%. It changed those stiffnesses and magnon speeds that we would give as values by a median 3%, and one in ten by over 14%, and it reversed the order's stability against small turns in 9 of the metals.", "The remaining notes are on the crystal's structure and ground state.", "The magnetic order is undecided, since the lowest states are too close to rank with confidence."]}, "run_times": {"this_property": ["r²SCAN single point (16 atoms, 72 k-points, spin-polarised, light settings): 21 s on 4 vCPUs (AMD EPYC).", "r²SCAN single point with exchange couplings (16 atoms, 324 k-points, spin-polarised): 12 min on 8 vCPUs (Intel Xeon).", "UppASD, classical Heisenberg Monte Carlo temperature scan with the model's ground state and spin waves (2 spins and 418 couplings per cell, supercells of some thousands of spins): 6.7 min on 2 vCPUs (AMD EPYC).", "Together these used 1.8 vCPU-hours."]}}